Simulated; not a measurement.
{"formula": "YbRh6As4", "space_group": "P-6m2", "property": "magnetic ordering temperature, exchange couplings and magnons", "method": {"name": "r²SCAN linear response, with a classical Monte Carlo", "program": "The DFT code and UppASD 6.0.2"}, "notes": ["The spins are turned slightly, with all the electrons free to relax, and the energy is mapped on E = −Σ J e·e over pairs of unit vectors, so a positive J favours parallel spins.", "The response is on a k-mesh of 637 points, with 122 empty bands and a smearing of 0.1 eV.", "The Curie–Weiss temperature is much rougher than an ordering temperature, and can have the wrong sign where couplings compete.", "The remaining notes are on the crystal's structure and ground state.", "r²SCAN binds trivalent Yb too weakly, by about 0.6 eV for each Yb atom beyond its usual error, and divalent YbCl₂ by 0.4, in our tests against measurement. It also puts Yb's filled 4f levels too high, which narrows the gap of a compound of divalent Yb or closes it."], "caution": "Some of these results are doubtful; see the notes after them.", "values": {"curie_temperature_K": null}, "structure": {"cell": {"a": 7.221, "c": 3.773}, "sites": [["Yb", "1a", 0, 0, 0], ["Rh", "3j", 0.5344, 0.4656, 0], ["Rh", "3k", 0.1992, 0.8008, 0.5], ["As", "1c", "1/3", "2/3", 0], ["As", "3k", 0.8122, 0.1878, 0.5]], "relaxed_in": "r²SCAN", "starting_structure": "a measured one from the Crystallography Open Database"}, "ground_state": {"method": "r²SCAN", "program": "dft", "energy_above_hull_meV_per_atom": 0, "magnetic_order": "ferromagnetic", "kind_of_order_is_decided_in_this_method": false}, "notes_on_the_results": {"notes": ["Because of the f moments of Yb, none of the figures below is given as a value.", "No d or f shell in it has a moment of over 0.25 μB, so the model takes the atoms with the largest moments for its spins. Such moments needn't act as rigid spins, so its temperatures may be far off.", "In this calculation it is a metal. Its spins are Yb 0.14 μB, with what they induce around them. Spin–orbit coupling is left out, and the functional describes the f moments of Yb badly, so what follows may be far from the truth.", "The chief couplings in meV, each with the first atom's number of such neighbours: Yb–Yb +0.04 (2 at 3.77 Å), +0.01 (6 at 7.22 Å).", "All of one atom's couplings add up to: Yb +0.16 meV. The model fades them out between 7 and 14 Å, and each sum is of the faded ones, though the chief couplings are given whole.", "In the model this order is stable against every small turn, so no spiral, canting or other order lies lower.", "In a classical Monte Carlo (UppASD) it orders at 0.47 K, against 0.63 K in mean field. Moments this small change their size as they turn, which the model leaves out, so the temperatures may be wrong by a factor of two or more. The Curie–Weiss temperature is +0.63 K.", "Magnons, by UppASD's linear spin-wave theory without anisotropy: their band is 3.8 meV wide, and the stiffness D of ħω = Dq² is 14 meV Å², the geometric mean of three principal values that run from 10 to 16. That is an exchange stiffness A of 0.00 pJ/m. The higher magnons would be broadened by the electrons' spin flips.", "The remaining notes are on the crystal's structure and ground state.", "The magnetic order is undecided, since the lowest states are too close to rank with confidence. DFT often gives a metal weak moments that the real one lacks, so this one's may not be real.", "Spin–orbit coupling takes the ground state's density of states at the Fermi level from 0.74 to 1.11 per eV per atom. So large a change may come from a sharp peak, and is then unreliable."]}, "run_times": {"this_property": ["r²SCAN single point (11 atoms, 112 k-points, spin-polarised, light settings): 88 s on 4 vCPUs (AMD EPYC).", "r²SCAN single point with exchange couplings (11 atoms, 637 k-points, spin-polarised): 9.4 min on 16 vCPUs (AMD EPYC).", "UppASD, classical Heisenberg Monte Carlo temperature scan with the model's ground state and spin waves (1 spin and 33 couplings per cell, supercells of some thousands of spins): 16 s on 16 vCPUs (Intel Xeon).", "Together these used 2.7 vCPU-hours."]}}